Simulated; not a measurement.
{"formula": "MgTeO3", "space_group": "Pnma", "property": "electric field gradients and quadrupole couplings", "method": {"name": "r²SCAN", "program": "dft", "known_error": "In our tests on 74 crystals, 83 quadrupole couplings of various elements lay typically 10% from the measured ones, and within 25% four times in five, though small ones can be far off."}, "notes": ["The gradients are for atoms at rest. Vzz is the tensor's principal value of largest size. A coupling is the size of eQVzz/h, for the isotope's tabulated quadrupole moment Q (Stone, IAEA, INDC(NDS)-0833, 2021). A site's number counts its element's sites in the structure's order.", "Spin–orbit coupling is left out, which can move the gradients at and beside Te. In our tests it moved some heavy elements' by next to nothing, and Bi's in Bi₂Se₃ by over half.", "The remaining notes are on the crystal's structure and ground state.", "The gap in r²SCAN is typically 20 to 30% too narrow, by our tests."], "caution": "The crystal's structure or ground state is in some doubt; see the notes after the results.", "structure": {"cell": {"a": 5.999, "b": 7.641, "c": 5.292}, "sites": [["Mg", "4a", 0, 0, 0], ["Te", "4c", 0.009, 0.25, 0.4871], ["O", "4c", 0.4477, 0.25, 0.6604], ["O", "8d", 0.1814, 0.5672, 0.6413]], "relaxed_in": "r²SCAN", "starting_structure": "a guess, made by putting other elements into another crystal's structure, and relaxing or resizing it with learned potentials"}, "values": {"sites": {"Mg": {"Vzz_1e21_V_per_m2": 1.37, "asymmetry": 0.16, "Vzz_axis": "at 79° to its shortest bond (to O)", "isotope": "25Mg", "quadrupole_coupling_size_MHz": 6.57, "highest_NQR_line_MHz": 1.96}, "Te": {"Vzz_1e21_V_per_m2": -43.0, "asymmetry": 0.24}, "O1": {"Vzz_1e21_V_per_m2": 10.6, "asymmetry": 0.38, "isotope": "17O", "quadrupole_coupling_size_MHz": 6.56, "highest_NQR_line_MHz": 1.91}, "O2": {"Vzz_1e21_V_per_m2": 8.89, "asymmetry": 0.4, "isotope": "17O", "quadrupole_coupling_size_MHz": 5.5, "highest_NQR_line_MHz": 1.6}}}, "ground_state": {"method": "r²SCAN", "program": "dft", "energy_above_hull_meV_per_atom": 62, "magnetic_order": "none"}, "notes_on_the_results": {"notes": ["The remaining notes are on the crystal's structure and ground state.", "Only estimates put some other structures of this formula higher, so one may still be lower. They rest partly on a stored DFT result in the DFT code's r²SCAN+rVV10, shifted by a fit to the scale of the DFT code's r²SCAN, and partly on a structure that a learned potential relaxed, and DFT didn't."]}, "run_times": {"this_property": ["r²SCAN single point with electric field gradients (20 atoms, 160 k-points): 18 s on 4 vCPUs (AMD EPYC)."]}}